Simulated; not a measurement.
{"formula": "Ba2MnS3", "space_group": "Cmcm", "property": "altermagnetism and spin splitting", "method": {"name": "r²SCAN+rVV10", "program": "dft", "known_error": "Its classing of a given order agreed with a second analysis for all 137 antiferromagnets in our tests, so it is as sure as the calculated order and structure."}, "notes": ["The remaining notes are on the crystal's structure and ground state.", "Without a U, the gap in r²SCAN+rVV10 of a compound with moments on an open d shell can be several times too narrow.", "r²SCAN+rVV10 can choose the wrong magnetic order, or give one to a crystal that really has none."], "values": {"is_altermagnet": false, "largest_spin_moment_within_a_sphere_μB": 4.03}, "measured": ["Measured on Ba2MnS3 (orthorhombic Pnma): ordered moment 3.38 μB (single crystal, for Mn, 4 K, single-crystal neutron diffraction)."], "structure": {"cell": {"a": 4.259, "b": 13.432, "c": 12.246}, "sites": [["Ba", "4a", 0, 0, 0], ["Ba", "4c", 0, 0.2517, 0.25], ["Mn", "4c", 0, 0.5333, 0.25], ["S", "4c", 0, 0.9366, 0.25], ["S", "8f", 0, 0.3575, 0.5987]], "relaxed_in": "r²SCAN+rVV10", "starting_structure": "a calculated one from the Open Quantum Materials Database"}, "ground_state": {"method": "r²SCAN+rVV10", "program": "dft", "energy_above_hull_meV_per_atom": 92, "magnetic_order": "antiferromagnetic"}, "notes_on_the_results": {"notes": ["In the calculated order, spins are opposed in all of the Mn–Mn pairs at 4.26 Å. The real crystal's pattern can be another.", "It isn't an altermagnet, since a translation takes one spin's atoms to the other's, which makes the two spins' bands the same at every k-point. None of the orders that were searched is one.", "The remaining notes are on the crystal's structure and ground state.", "The crystal lies 92 meV per atom above another structure of this formula, a measured one (COD 4344297) in space group Pnma."]}}